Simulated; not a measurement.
{"formula": "ScCrO2Cl2", "space_group": "Pmm2", "property": "Bader charges", "method": {"name": "r²SCAN+U+rVV10 (U = 1 eV on Cr), with Bader's analysis of the density", "program": "our DFT code", "known_error": "In our tests on over 100 crystals, our DFT code's and VASP's mean charges of an element differed by 0.01 e in the median, and by about 0.3 e at most, in perchlorates, where our DFT code's match a calculation with all the electrons."}, "notes": ["Sites are numbered by element in the order of the structure's list, and are given only where an element's atoms differ by 0.05 e or more.", "A Bader charge is not an oxidation state: in a salt it's usually smaller, and in an alloy it also counts how the atoms share the space.", "Our own script averages the atoms' charges, and gives any maximum of the density on a bond between two like atoms of a non-metal or metalloid to those atoms.", "The remaining notes are on the crystal's structure and ground state.", "In our tests on oxides, the gap in r²SCAN with a U missed measured ones by 0.5 eV on average, and was about as often too wide as too narrow.", "r²SCAN+U+rVV10 can choose the wrong magnetic order, or give one to a crystal that really has none."], "caution": "The crystal's structure or ground state is in some doubt; see the notes after the results.", "structure": {"cell": {"a": 3.324, "b": 3.918, "c": 7.875}, "sites": [["Sc", "1a", 0, 0, 0], ["Cr", "1d", 0.5, 0.5, 0.2251], ["O", "1b", 0, 0.5, 0.072], ["O", "1c", 0.5, 0, 0.1668], ["Cl", "1b", 0, 0.5, 0.435], ["Cl", "1c", 0.5, 0, 0.7661]], "relaxed_in": "r²SCAN+U+rVV10 (U = 1 eV on Cr)", "starting_structure": "a calculated one from the Open Quantum Materials Database"}, "values": {"mean_charges_e": {"Sc": 2.06, "Cr": 1.8, "O": -1.3, "Cl": -0.63}, "charges_of_unlike_sites_e": {"Cl1": -0.57, "Cl2": -0.7}, "mean_basin_volumes_Å3": {"Sc": 8.7, "Cr": 8.6, "O": 13.0, "Cl": 29.6}}, "ground_state": {"method": "r²SCAN+U+rVV10", "program": "our DFT code", "energy_above_hull_meV_per_atom": 53, "magnetic_order": "ferromagnetic", "kind_of_order_is_decided_in_this_method": false}, "notes_on_the_results": {"notes": ["The remaining notes are on the crystal's structure and ground state.", "The magnetic order is undecided, since the lowest states are too close to rank with confidence.", "The gap depends on the order: in r²SCAN+U+rVV10 and on the same k-points, another state, with opposed spins and no net moment, has a gap that is 0.06 eV wider."]}, "run_times": {"this_property": ["Our DFT code, r²SCAN+U+rVV10 single point with Bader charges (6 atoms, 384 k-points, spin-polarised): 66 s on 4 vCPUs (Intel Xeon)."]}}